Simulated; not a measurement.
{"formula": "AlPO4", "space_group": "C2", "property": "spontaneous polarisation and its reversal", "method": {"name": "r²SCAN, by the Berry phase along a path from a relaxed non-polar structure, at 0 K", "program": "The DFT code, with our own scripts for that structure, the path, the branch and the barrier", "known_error": "In our tests on 22 ferroelectric phases, the polarisation at 0 K was typically 28% from the one measured at finite temperature and usually too high, by half or more in all five with barriers under 5 meV per atom. At worst it was 6.6 times the measured one in SrBi₂Ta₂O₉ and 3.5 times in Sn₂P₂S₆, or 1.9 and 2.3 times other published values, which we took up only after seeing those misses. No measurement tests the barrier or the field."}, "notes": ["The reference was relaxed with its symmetry held, and is given with its own axes, origin and order of sites.", "The reference is the top of the path. Another route could be easier.", "References were sought only in the crystal's primitive cell. An antipolar order that needs a larger cell wasn't tried, and could lie far lower, even below the crystal.", "The remaining notes are on the crystal's structure and ground state.", "A real form can lie above another if it is made at high pressure or temperature. DFT can also misrank two forms, as r²SCAN puts rutile above anatase, and hcp Co above bcc.", "The gap in r²SCAN is typically 20 to 30% too narrow, by our tests."], "caution": "Some of these results are doubtful; see the notes after them.", "values": {"spontaneous_polarisation_μC_per_cm2": 0, "switching_barrier_upper_bound_meV_per_atom": 6.3, "polar_well_depth_upper_bound_meV_per_atom": 6.3, "ideal_switching_field_upper_bound_MV_per_cm": null, "reference_band_gap_eV": 6.18, "reference_energy_above_the_crystal_meV_per_atom": 6.3, "reference_structure": {"space_group": "C222_1", "cell": {"a": 5.238, "b": 17.318, "c": 14.057}, "sites": [["Al", "4b", 0, 0.0525, 0.25], ["Al", "8c", 0.0495, 0.3407, 0.4407], ["P", "4b", 0, 0.4431, 0.25], ["P", "8c", 0.0488, 0.1568, 0.4391], ["O", "8c", 0.004, 0.3921, 0.162], ["O", "8c", 0.0045, 0.1106, 0.1502], ["O", "8c", 0.0319, 0.2427, 0.415], ["O", "8c", 0.1491, 0.1366, 0.9847], ["O", "8c", 0.1847, 0.3631, 0.9757], ["O", "8c", 0.2356, 0.4938, 0.2508]]}}, "structure": {"cell": {"a": 16.667, "b": 5.137, "c": 13.603, "beta": 91.35}, "sites": [["Al", "4c", 0.0494, 0, 0.2315], ["Al", "4c", 0.1483, 0.3942, 0.537], ["Al", "4c", 0.1679, 0.512, 0.9148], ["P", "4c", 0.054, 0.5002, 0.731], ["P", "4c", 0.146, 1.0114, 0.0391], ["P", "4c", 0.1649, 0.8946, 0.4129], ["O", "4c", 0.014, 0.3169, 0.2419], ["O", "4c", 0.0262, 0.7815, 0.7413], ["O", "4c", 0.0809, 0.9497, 0.1121], ["O", "4c", 0.0772, 0.4512, 0.6249], ["O", "4c", 0.1401, 0.6189, 0.4414], ["O", "4c", 0.1322, 0.0848, 0.4888], ["O", "4c", 0.1337, 0.2877, 1.0001], ["O", "4c", 0.1272, 0.4536, 0.7986], ["O", "4c", 0.1313, 0.9569, 0.3109], ["O", "4c", 0.1399, 0.8215, 0.9528], ["O", "4c", 0.2283, 0.987, 0.0908], ["O", "4c", 0.2438, 0.4171, 0.5902]], "relaxed_in": "r²SCAN", "starting_structure": "a measured one from the Crystallography Open Database"}, "ground_state": {"method": "r²SCAN", "program": "dft", "energy_above_hull_meV_per_atom": 14, "magnetic_order": "none"}, "notes_on_the_results": {"notes": ["The polarisation is under 0.3 μC/cm², which the calculation doesn't resolve, and is given as 0. The polarisation is the change from the reference, a non-polar structure halfway to the reversed crystal, on the one branch that the Berry phase follows over 7 points of a path from there to the crystal, which are interpolated and not relaxed. It is the charge that this route carries, and one that moves other atoms, or turns whole molecules, can give another size or the opposite sign.", "No switching field is given, since the polarisation is under 1 μC/cm².", "The path has a gap at every point that was calculated.", "Another reference, in space group C2/m, lies 260 meV per atom above the crystal. Its unrelaxed path's barrier is 260 meV per atom. By that route the polarisation would be 28.4 μC/cm² along −b, since other atoms end in other places, and so more or less charge is carried across the crystal.", "Another reference, in space group C2/m, lies 422 meV per atom above the crystal. Its unrelaxed path's barrier is 422 meV per atom. By that route the polarisation would be 56.4 μC/cm² along +b, since other atoms end in other places, and so more or less charge is carried across the crystal.", "The search went on to far references, which take a large shear, or a shift of over 1.2 Å for some atom or 0.56 Å as a root mean square, but any that DFT was given couldn't be relaxed, or changed too far as it relaxed.", "Of three far references that were found, DFT was given only the nearest two.", "The remaining notes are on the crystal's structure and ground state.", "The crystal's relaxation moved far from the starting structure.", "The crystal lies 14 meV per atom above another structure of this formula, a measured one (COD 9010367) in space group P3_121."]}, "run_times": {"this_property": ["r²SCAN relaxation, 10 runs (36 atoms): from 10 s (20 k-points, 2 steps) to 3.0 min (24 k-points, 28 steps) on 16 vCPUs (Intel Xeon), summing to 6.6 min.", "r²SCAN single point, 4 runs (36 atoms): from 22 s (80 k-points) to 36 s (96 k-points) on 16 vCPUs (Intel Xeon), summing to 2.0 min.", "r²SCAN single point with band energies, 6 runs (36 atoms): from 8 s (20 k-points, bands at 20 k-points) to 30 s (20 k-points, bands at 28 k-points) on 16 vCPUs, summing to 92 s.", "r²SCAN single point with Berry-phase polarisation, 28 runs (36 atoms): from 9 s (50 k-points) to 39 s (72 k-points) on 16 vCPUs, summing to 10 min.", "The learned potential PET-OMat, screening of polarisation-switching paths (36 atoms, 3 paths): 80 s on 4 vCPUs (AMD EPYC).", "Together these used 5.5 vCPU-hours."]}}